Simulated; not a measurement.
{"formula": "Sc3MgO", "space_group": "Pm-3m", "property": "vacancy", "of": {"defect": "Mg vacancy", "charge": 0}, "method": {"name": "r²SCAN supercell, relaxed in a fixed cell", "program": "dft", "known_error": "In 25 pure metals the vacancy's energy was 0.3 eV from the measured one on average and up to 1.1 eV off; no alloy or metallic compound was checked, and of magnetic compounds only two oxides, whose O vacancies were 0.3 and 0.9 eV too high."}, "notes": ["It is in a supercell of 50 atoms that repeats every 10.0 Å.", "In the compound the chemical potential of Mg is at most its element's, and wherever it is lower, the vacancy costs less by as much."], "structure": {"cell": {"a": 4.479}, "sites": [["Sc", "3c", 0, 0.5, 0.5], ["Mg", "1a", 0, 0, 0], ["O", "1b", 0.5, 0.5, 0.5]], "relaxed_in": "r²SCAN", "starting_structure": "a calculated one, made by putting other elements into a structure from the Materials Project or the Crystallography Open Database and relaxing it with the learned potential PET-OMat"}, "values": {"formation_energy_with_its_atom_put_in_its_element_eV": 2.97, "the_same_with_no_atom_moved_eV": 2.98, "element_as": "hcp Mg (space group P6_3/mmc)", "change_of_net_moment_muB": 0.1}, "ground_state": {"method": "r²SCAN", "program": "dft", "energy_above_hull_meV_per_atom": 0, "magnetic_order": "none"}, "notes_on_the_results": {"notes": ["Relaxing moves the nearest atoms: 12 Sc by 0.01 Å inwards.", "A learned potential (PET-OMat) gave DFT its first guess, and found no other low minimum by pushing the atoms around this vacancy."]}, "run_times": {"this_property": ["The learned potential PET-OMat, relaxations of a supercell with a vacancy (49 atoms, 1 defect position): 27 s on 16 vCPUs (AMD EPYC).", "r²SCAN relaxation in a fixed cell, 4 runs (3×3×3 k-mesh): from 44 s (49 atoms, 4 steps) to 2.1 min (49 atoms, spin-polarised, 4 steps) on 16 vCPUs (Intel Xeon), summing to 5.3 min.", "r²SCAN single point, 6 runs (49 atoms, spin-polarised): from 80 s (3×3×3 k-mesh) to 10 min (180 k-points) on 16 vCPUs (Intel Xeon), summing to 20 min.", "r²SCAN single point, 2 runs (5 atoms): 15 s (270 k-points) and 65 s (1,800 k-points) on 4 vCPUs (Intel Xeon).", "Together these used 6.9 vCPU-hours.", "Its runs, timed or not, include those on the perfect crystal, but not any shared ones behind its element's energy."]}}